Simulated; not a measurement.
{"formula": "KLiPdF6", "space_group": "P312", "property": "relaxed structure and formation energy", "method": {"name": "r²SCAN", "program": "dft", "known_error": "On oxides and halides in our tests, it missed measured formation enthalpies by 0.07 eV per atom and volumes by 1% on average. Its competing phases and elements may have used any of our builds. Put on one zero, their energies agreed within 0.13 meV per atom in nine of ten, but about one magnetic run in fifty ended in another state."}, "notes": ["A learned potential took the relaxation's first steps, and DFT finished it. No distortion of lower symmetry was looked for, except any that an order of spins or orbitals brings, so the crystal may be unstable against one.", "The hull is built from a list of measured and predicted phases of these elements, in the same method. Most of those were relaxed by a learned potential and then loosely by DFT, which in a few left the potential's cell as it was.", "In our tests the cohesive energies of 22 transition metals missed by 0.4 eV per atom on average, and a compound carries its elements' errors in proportion.", "The formation energy is relative to bcc K, bcc Li, fcc Pd (ferromagnetic in r²SCAN, unlike the real metal; the moments lower that metal by about 10 meV per Pd atom) and F₂ molecules.", "Our list of phases has no other structure of this formula, so none was compared.", "In our tests on compounds of Rh, Ir, Pd, Pt or Au with oxygen or a halogen, the gap in r²SCAN was typically 30 to 50% narrower than HSE06's, which may itself be too wide."], "structure": {"cell": {"a": 5.183, "c": 5.829}, "sites": [["K", "1a", 0, 0, 0], ["Li", "1d", "1/3", "2/3", 0.5], ["Pd", "1f", "2/3", "1/3", 0.5], ["F", "6l", 0.3709, 0.0174, 0.6845]], "relaxed_in": "r²SCAN", "before_relaxation": {"source": "a calculated one from the Alexandria database", "space_group": "P312", "cell": {"a": 5.324, "c": 5.822}, "sites": [["K", "1a", 0, 0, 0], ["Li", "1d", "1/3", "2/3", 0.5], ["Pd", "1f", "2/3", "1/3", 0.5], ["F", "6l", 0.374, 0.0186, 0.6878]]}}, "values": {"formation_energy_eV_per_atom": -2.3, "energy_above_hull_meV_per_atom": 15, "cohesive_energy_eV_per_atom": 3.61, "band_gap_eV": 2.82, "gap_is_direct": false, "least_direct_gap_eV": 2.86, "density_g_per_cm3": 3.26, "volume_Å3_per_atom": 15.07, "magnetic_order": "none", "dimensions_of_bonding": 3, "is_polar": false, "nearest_neighbours_Å": {"Pd–F": 1.92, "Li–F": 2.04, "K–F": 2.63}, "neighbours": {"K": "6 F at 2.63 Å [KF₆ octahedron, angles 76 to 106°]", "Li": "6 F at 2.04 Å [LiF₆ octahedron, angles 79 to 95°]", "Pd": "6 F at 1.92 Å [PdF₆ octahedron, angles 85 to 92°]", "F": "1 Pd at 1.92 Å, 1 Li at 2.04 Å and 1 K at 2.63 Å"}, "shortest_distances_of_other_pairs_Å": {"Li–Pd": 2.99}, "lowest_mixture_of_other_formulas": [{"formula": "K2PdF6", "space_group": "P-3m1", "share_of_atoms": 0.5, "formation_energy_eV_per_atom": -2.335, "structure_is_from": "the Materials Project"}, {"formula": "Li2PdF6", "space_group": "P4_2/mnm", "share_of_atoms": 0.5, "formation_energy_eV_per_atom": -2.296, "structure_is_from": "the Materials Project"}], "energy_above_that_mixture_meV_per_atom": 15}, "notes_on_the_results": {"notes": ["Through its 6 F, Li shares edges with 3 Pd. Through its 6 F, Pd shares edges with 3 Li. That count leaves out K.", "No moments survive from a start with parallel spins.", "The band gap is indirect, from M to a point near k = (0.64, −0.32, 0.23). The least direct gap lies at a point near k = (0.56, −0.28, 0.15). Here k is in the reciprocal axes of the conventional cell."]}, "run_times": {"relaxation_and_ground_state": ["The learned potential PET-MAD, first guess at the structure, which DFT may not use (9 atoms): 20 s on 4 vCPUs (AMD EPYC).", "r²SCAN single point, 2 runs (9 atoms): 12 s (81 k-points, spin-polarised) and 17 s (7×7×7 k-mesh) on 4 vCPUs (Intel Xeon).", "r²SCAN relaxation (9 atoms, 81 k-points, 5 steps): 17 s on 4 vCPUs (Intel Xeon).", "r²SCAN single point with band energies, 2 runs (9 atoms, 81 k-points): 14 s (bands at 68 k-points) and 23 s (bands at 50 k-points) on 4 vCPUs (Intel Xeon).", "Together these used 6.9 vCPU-minutes."]}}